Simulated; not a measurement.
{"material": "P2₁3 CoSi(110) on Pnma Ni₂Si(001)", "family": "joints between two conductors", "design": {"substrate": "Ni2Si", "film": "CoSi", "fit": 1}, "method": "One abrupt interface between two stoichiometric slabs in vacuum, at 0 K, with the film strained to the substrate. Indices are on the axes of each space group's standard setting. Each crystal was relaxed beforehand in r²SCAN+rVV10 in VASP. The learned potential PET-MAD ranked its faces and endings, and with D3 chose the arrangement, and but for magnetic metals and some other magnets set the film's thinning and inner displacements and each slab's far face, which DFT holds as they are. r²SCAN+rVV10 in our DFT code (PAW, 480 eV, dipole correction) relaxed up to 6 Å on each side of the interface, and the same atoms of each slab alone, for up to three pairs of endings. The values are those of the pair with the highest work of separation less the cost of its two cuts, which is the potential's less what the bare slabs gain in DFT.", "check_against_measurements": {"summary": "The works were compared with published values for 30 pairs. The 6 pairs of solid elements, whose values rest on estimated surface energies, were 0.27 J/m² off (root mean square), but the 24 of a metal on a carbide, nitride or boride, mostly measured as liquid drops and then raised by 28% (the median by which the solid metals' calculated surface energies exceed their liquids' measured surface tensions), were 1.3 J/m² too high on average, and their differences hardly beat predicting none (1.15 against 1.26 J/m²). The work functions of 41 faces, nearly all of elements, were 0.31 eV off, and 0.11 eV too low on average. Works between other compounds, and the distance, are unchecked. About a fifth of the library was added after this comparison: most of its magnets, ordered alloys and semimetals, every crystal of over 24 atoms, and those with Pr, Nd or a noble gas.", "properties": {"work of separation": {"bar": "missed, with an error in a change of 1.18 J/m², against a bar of 0.45 and 1.44 for predicting no change", "least_change_taken_as_resolved": "1.45 J/m²"}, "contact potential": {"bar": "missed, with an error in a change of 0.41 eV, against a bar of 0.30 and 0.82 for predicting no change", "least_change_taken_as_resolved": "0.45 eV"}}}, "warnings": ["Nothing tests how far the two crystals would react in time, or whether this interface could be grown. Other faces, endings or oxygen contents can give very different values."], "caution": "Some of these results are doubtful; see the notes after them.", "substrate": {"formula": "Ni2Si", "space_group": "Pnma", "lattice_lengths_A": [4.913, 3.698, 6.996], "face": "(001)", "cells_in_the_ending": 1, "outer_planes_before_relaxing": "Ni, Si at 0.6 Å, Ni at 1.0 Å, Ni at 1.9 Å", "on_the_relaxed_bare_face": "each element's outermost atom lies at a depth of 0.0 Å for Ni and 0.4 Å for Si", "bare_work_function_eV": 4.74}, "film": {"formula": "CoSi", "space_group": "P2_13", "lattice_lengths_A": [4.376, 4.376, 4.376], "face": "(110)", "cells_in_the_ending": 1, "outer_planes_before_relaxing": "Si, CoSi at 0.6 Å, Co₂ at 1.4 Å, CoSi at 2.1 Å", "on_the_relaxed_bare_face": "each element's outermost atom lies at a depth of 0.0 Å for Si and 0.6 Å for Co", "note": "The lattice lengths are the unstrained crystal's, and the bare levels the strained film's.", "bare_work_function_eV": 5.09}, "fit": "2 cells of CoSi(110) on 3 of Ni₂Si(001), with [1-10] along [1-10], in 54.5 Å² and 136 atoms; the film is strained by +3.5% and −2.8% in the plane and −0.1% along its normal", "values": {"work_of_separation_J_per_m2": 3.42, "shortest_distance_across_A": 2.19, "contact_potential_eV": 0.35}, "standard_errors": {"work_of_separation_J_per_m2": 0.04, "contact_potential_eV": 0.08}, "definitions": {"work_of_separation_J_per_m2": "The energy to part the interface into two relaxed slabs, with the film still strained.", "shortest_distance_across_A": "The shortest distance between an atom of the substrate and one of the film.", "contact_potential_eV": "The film's work function less the substrate's, on the bare faces that join.", "standard_errors": "Rough allowances for tied endings, a field in a slab, charge in r²SCAN's bands or a semimetal's gap on the k-mesh. They aren't statistical, and leave out the method's own error."}, "search": ["the learned potential PET-MAD, with D3's dispersion, relaxed 48 placings of 3 pairs of endings, and has a work of separation of 3.91 J/m² for this one", "Ni₂Si ends, before relaxing and in one cell of its face, in Ni, Si at 0.6 Å, Ni at 1.0 Å, Ni at 1.9 Å", "CoSi ends, before relaxing and in one cell of its face, in Si, CoSi at 0.6 Å, Co₂ at 1.4 Å, CoSi at 2.1 Å", "CoSi is chiral, and the search may have laid it in either hand"], "other_endings": ["in the same DFT with Ni₂Si ending in Ni, Si at 0.4 Å, Ni at 1.0 Å, Ni at 1.6 Å, which ranks 0.06 J/m² behind: contact potential +0.51 eV and work of separation 3.35 J/m², with a bare work function of 4.57 eV for Ni₂Si and Si–Ni nearest across (its joined cell's furthest atom, of Si, moved 1.10 Å)", "in the same DFT with Ni₂Si ending in Si, Ni at 0.4 Å, Ni at 1.2 Å, Si at 1.6 Å, which ranks 0.39 J/m² behind: contact potential +0.08 eV and work of separation 3.07 J/m², with a bare work function of 5.01 eV for Ni₂Si and Co–Si nearest across (its joined cell's furthest atom, of Si, moved 0.89 Å)", "another pair of endings ties with the first, in this ranking or in the potential's alone, so its values could have come first"], "bonding": "shortest distance across 2.19 Å (Si–Ni, the film's atom first); contacts within 1.17 times their covalent radii and 0.7 Å of both atoms' shortest: Si–Ni 23.9 per nm² at 2.19–2.56 Å, Co–Si 7.3 per nm² at 2.32–2.62 Å, Si–Si 7.3 per nm² at 2.40–2.52 Å, Co–Ni 14.7 per nm² at 2.48–2.75 Å", "structure": {"cell_A": [[3.698, 4.913, 0.0], [-7.396, 4.913, 0.0], [0.0, 0.0, 40.32]], "symbols": "Ni Si Ni Ni Si Ni Ni Si Ni Ni Si Ni Ni Si Ni Ni Si Ni Ni Si Ni Ni Si Ni Ni Si Ni Ni Si Ni Ni Si Ni Ni Si Ni Ni Si Ni Ni Si Ni Ni Si Ni Ni Si Ni Ni Si Ni Ni Si Ni Ni Si Ni Ni Si Ni Ni Si Ni Ni Si Ni Ni Si Ni Ni Si Ni Si Co Si Co Co Co Si Si Si Co Si Co Co Co Si Si Si Co Si Co Co Co Si Si Si Co Si Co Co Co Si Si Si Co Si Co Co Co Si Si Si Co Si Co Co Co Si Si Si Co Si Co Co Co Si Si Si Co Si Co Co Co Si Si", "substrate_atoms": 72, "positions_from_the_learned_potential_A": [[-6.47, 4.71, 7.26], [-0.93, 5.88, 7.74], [-4.62, 3.28, 8.12], [-2.78, 6.6, 8.92], [-2.77, 8.83, 9.34], [-0.93, 5.17, 10.03], [-0.93, 7.62, 10.58], [-2.77, 6.39, 11.22], [-2.77, 9.02, 11.61], [-0.92, 5.75, 12.45], [-4.62, 3.48, 12.83], [-2.77, 7.16, 13.47], [-6.47, 4.7, 14.08], [-0.92, 5.94, 14.73], [-4.63, 3.32, 15.13], [-2.78, 6.57, 15.93], [-2.78, 8.85, 16.36], [-0.93, 5.18, 16.97], [-0.91, 7.63, 17.64], [-2.77, 6.43, 18.2], [-2.92, 8.94, 18.69], [-0.88, 5.56, 19.47], [-4.69, 3.7, 19.79], [-2.56, 6.98, 20.45], [0.92, 4.71, 7.26], [-4.62, 5.88, 7.74], [-4.62, 8.19, 8.12], [0.92, 1.69, 8.92], [0.92, 3.92, 9.34], [-4.63, 5.17, 10.03], [-4.62, 7.62, 10.58], [0.92, 1.48, 11.22], [0.92, 4.1, 11.61], [-4.62, 5.75, 12.45], [-4.62, 8.4, 12.83], [0.92, 2.25, 13.47], [0.92, 4.7, 14.08], [-4.62, 5.94, 14.73], [-4.61, 8.22, 15.1], [0.93, 1.62, 15.93], [0.93, 3.94, 16.27], [-4.62, 5.15, 17.03], [-4.68, 7.6, 17.5], [0.93, 1.42, 18.19], [0.99, 4.16, 18.53], [-4.62, 5.93, 19.48], [-4.33, 8.38, 20.52], [1.09, 2.51, 20.31], [-2.77, 4.71, 7.26], [-0.93, 0.96, 7.74], [-0.93, 3.28, 8.12], [0.92, 6.6, 8.92], [-2.77, 3.92, 9.34], [2.77, 5.17, 10.03], [-0.93, 2.71, 10.58], [0.92, 6.39, 11.22], [-2.77, 4.1, 11.61], [-0.92, 0.84, 12.45], [-0.92, 3.48, 12.83], [-2.77, 2.25, 13.47], [-2.77, 4.7, 14.08], [-0.92, 1.03, 14.73], [-0.93, 3.31, 15.09], [0.92, 6.58, 15.92], [-2.77, 3.95, 16.33], [2.78, 5.17, 17.01], [-0.9, 2.7, 17.49], [0.95, 6.39, 18.17], [-2.78, 4.17, 18.67], [-0.88, 0.84, 19.58], [-0.9, 3.28, 19.65], [-2.92, 2.25, 20.36], [-3.18, 6.78, 33.06], [-4.69, 8.45, 32.48], [-6.23, 4.32, 32.49], [-4.12, 3.5, 31.86], [-4.91, 6.0, 31.68], [-2.73, 7.41, 30.92], [-2.74, 5.15, 31.18], [3.15, 4.27, 30.41], [-5.13, 4.29, 30.05], [-6.54, 6.0, 29.46], [-4.35, 6.72, 29.49], [-2.2, 6.0, 28.83], [-3.09, 8.45, 28.58], [-4.56, 4.97, 27.93], [-0.86, 7.65, 27.95], [1.32, 1.82, 27.36], [-3.28, 6.73, 26.98], [-4.7, 8.46, 26.39], [-6.19, 4.28, 26.41], [-4.03, 3.54, 25.79], [-4.93, 6.0, 25.55], [-2.72, 7.43, 24.89], [-2.7, 5.18, 24.88], [3.13, 4.3, 24.22], [-5.11, 4.28, 23.95], [-6.5, 5.99, 23.42], [-4.34, 6.77, 23.29], [-2.23, 5.98, 22.77], [-3.07, 8.48, 22.48], [-4.57, 4.93, 21.84], [-0.9, 7.59, 21.95], [-6.75, 5.51, 21.28], [0.52, 4.32, 33.06], [-0.99, 5.99, 32.48], [-2.53, 1.86, 32.49], [-0.42, 1.05, 31.86], [-1.21, 3.54, 31.68], [0.97, 4.96, 30.92], [0.96, 2.69, 31.18], [-0.55, 6.73, 30.41], [-1.43, 1.84, 30.05], [-2.85, 3.55, 29.46], [-0.65, 4.27, 29.49], [1.5, 3.55, 28.83], [0.61, 6.0, 28.58], [-0.87, 2.51, 27.93], [2.84, 5.19, 27.95], [-2.38, 4.28, 27.36], [0.41, 4.27, 26.98], [-1.0, 5.99, 26.42], [-2.48, 1.81, 26.4], [-0.33, 1.09, 25.78], [-1.24, 3.53, 25.52], [0.99, 4.95, 24.86], [1.0, 2.74, 24.87], [-0.57, 6.71, 24.34], [-1.39, 1.78, 23.88], [-2.83, 3.54, 23.32], [-0.61, 4.21, 23.22], [1.53, 3.53, 22.64], [0.58, 6.04, 22.58], [-0.9, 2.41, 21.79], [0.99, 4.84, 20.79], [-2.44, 4.51, 21.11]], "relaxed_positions_A": [[-6.47, 4.71, 7.26], [-0.93, 5.88, 7.74], [-4.62, 3.28, 8.12], [-2.78, 6.6, 8.92], [-2.77, 8.83, 9.34], [-0.93, 5.17, 10.03], [-0.93, 7.62, 10.58], [-2.77, 6.39, 11.22], [-2.77, 9.02, 11.61], [-0.92, 5.75, 12.45], [-4.62, 3.48, 12.83], [-2.77, 7.16, 13.47], [-6.47, 4.7, 14.08], [-0.92, 5.94, 14.73], [-4.63, 3.31, 15.13], [-2.78, 6.54, 15.94], [-2.78, 8.81, 16.37], [-0.93, 5.14, 16.95], [-0.93, 7.59, 17.66], [-2.79, 6.38, 18.21], [-2.92, 8.9, 18.7], [-0.89, 5.57, 19.48], [-4.7, 3.66, 19.8], [-2.6, 6.96, 20.47], [0.92, 4.71, 7.26], [-4.62, 5.88, 7.74], [-4.62, 8.19, 8.12], [0.92, 1.69, 8.92], [0.92, 3.92, 9.34], [-4.63, 5.17, 10.03], [-4.62, 7.62, 10.58], [0.92, 1.48, 11.22], [0.92, 4.1, 11.61], [-4.62, 5.75, 12.45], [-4.62, 8.4, 12.83], [0.92, 2.25, 13.47], [0.92, 4.7, 14.08], [-4.62, 5.94, 14.73], [-4.61, 8.22, 15.1], [0.93, 1.61, 15.93], [0.93, 3.9, 16.29], [-4.62, 5.11, 17.01], [-4.68, 7.57, 17.53], [0.94, 1.37, 18.2], [1.0, 4.16, 18.55], [-4.63, 5.87, 19.49], [-4.33, 8.39, 20.55], [1.09, 2.5, 20.32], [-2.77, 4.71, 7.26], [-0.93, 0.96, 7.74], [-0.93, 3.28, 8.12], [0.92, 6.6, 8.92], [-2.77, 3.92, 9.34], [2.77, 5.17, 10.03], [-0.93, 2.71, 10.58], [0.92, 6.39, 11.22], [-2.77, 4.1, 11.61], [-0.92, 0.84, 12.45], [-0.92, 3.48, 12.83], [-2.77, 2.25, 13.47], [-2.77, 4.7, 14.08], [-0.92, 1.03, 14.73], [-0.94, 3.31, 15.09], [0.92, 6.55, 15.93], [-2.78, 3.9, 16.34], [2.78, 5.14, 16.99], [-0.88, 2.67, 17.53], [0.95, 6.37, 18.18], [-2.78, 4.13, 18.68], [-0.86, 0.84, 19.57], [-0.89, 3.29, 19.69], [-2.9, 2.22, 20.38], [-3.18, 6.77, 33.14], [-4.69, 8.44, 32.55], [-6.23, 4.31, 32.56], [-4.12, 3.5, 31.94], [-4.91, 5.99, 31.75], [-2.73, 7.41, 31.0], [-2.73, 5.14, 31.26], [3.15, 4.27, 30.48], [-5.12, 4.29, 30.13], [-6.54, 6.0, 29.54], [-4.34, 6.72, 29.57], [-2.2, 6.0, 28.9], [-3.08, 8.45, 28.65], [-4.56, 4.96, 28.0], [-0.86, 7.64, 28.03], [1.32, 1.81, 27.44], [-3.28, 6.72, 27.05], [-4.71, 8.46, 26.44], [-6.19, 4.28, 26.47], [-4.02, 3.54, 25.85], [-4.92, 6.0, 25.6], [-2.73, 7.43, 24.93], [-2.7, 5.17, 24.94], [3.14, 4.29, 24.28], [-5.11, 4.28, 24.0], [-6.52, 5.99, 23.45], [-4.34, 6.76, 23.33], [-2.22, 5.97, 22.81], [-3.07, 8.49, 22.51], [-4.58, 4.91, 21.86], [-0.91, 7.58, 21.98], [-6.76, 5.52, 21.33], [0.52, 4.31, 33.14], [-0.99, 5.99, 32.55], [-2.53, 1.85, 32.56], [-0.42, 1.04, 31.94], [-1.21, 3.53, 31.75], [0.97, 4.95, 31.0], [0.96, 2.68, 31.26], [-0.55, 6.72, 30.48], [-1.42, 1.83, 30.13], [-2.84, 3.54, 29.54], [-0.65, 4.26, 29.57], [1.5, 3.54, 28.9], [0.61, 5.99, 28.65], [-0.86, 2.5, 28.0], [2.84, 5.18, 28.03], [-2.38, 4.27, 27.44], [0.42, 4.27, 27.05], [-1.01, 5.98, 26.49], [-2.48, 1.81, 26.46], [-0.33, 1.09, 25.85], [-1.23, 3.53, 25.57], [0.99, 4.95, 24.9], [0.99, 2.74, 24.93], [-0.57, 6.71, 24.4], [-1.4, 1.79, 23.94], [-2.84, 3.54, 23.35], [-0.6, 4.21, 23.29], [1.53, 3.52, 22.67], [0.58, 6.05, 22.62], [-0.9, 2.41, 21.83], [1.0, 4.84, 20.82], [-2.43, 4.5, 21.15]], "largest_force_eV_per_A": 0.013}, "notes_on_the_results": {"warnings": ["The joined cell has rearranged, moving an atom of Si in CoSi by 2.1 Å, and another search could end elsewhere.", "The crystals have begun to react or mix, and the values include that. These atoms have lost at least half of their shortest bonds to their own crystal, and are bonded to the other: 1 Si of CoSi (from Co to Ni)."]}, "run_times": ["structure search with the learned potential PET-MAD and D3 (136 atoms): 348 s on 16 vCPUs (AMD EPYC).", "r²SCAN+rVV10 relaxation of a slab in our DFT code, 7 runs (64 to 136 atoms): 65 to 533 s each on 16 vCPUs (AMD EPYC, Intel Xeon).", "r²SCAN+rVV10 single point of a slab in our DFT code, 7 runs (64 to 136 atoms): 81 to 490 s each on 16 vCPUs (AMD EPYC)."]}